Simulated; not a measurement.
{"formula": "Ce2NiGa12", "space_group": "P4/nbm", "property": "electric field gradients and quadrupole couplings", "method": {"name": "r²SCAN", "program": "dft", "known_error": "In our tests on 74 crystals, none a known magnet or with a U, 83 quadrupole couplings lay typically 10% from the measured ones, but small ones can be far off, and in four salts with nearly degenerate d orbitals Fe's Mössbauer splittings were mostly 1.6 to 3 times too large."}, "notes": ["Spin–orbit coupling is left out, which can move the gradients at and beside Ce. In our tests it moved some heavy elements' by next to nothing, and Bi's in Bi₂Se₃ by over half.", "The gradients are those of the magnetic state, whose order, uneven filling of the orbitals or slight distortion can give a site a gradient or an asymmetry that the structure's symmetry forbids. An NQR line leaves out the hyperfine field of that order, which would split it.", "The remaining notes are on the crystal's structure and ground state.", "r²SCAN leaves the 4f electron of trivalent Ce at the Fermi level, which can make an insulator a metal. A partly filled 4f shell has several states in r²SCAN, and a calculation can end in one that is up to 0.1 eV per atom above the lowest.", "r²SCAN can give a metal moments that are too large, or that the real one lacks, and can choose the wrong order."], "caution": "Some of these results are doubtful; see the notes after them.", "values": {"sites": null}, "structure": {"origin_choice": 2, "cell": {"a": 6.02, "c": 15.37}, "sites": [["Ce", "4h", 0.75, 0.25, 0.2432], ["Ni", "2c", 0.75, 0.25, 0], ["Ga", "4g", 0.25, 0.25, 0.1811], ["Ga", "4g", 0.25, 0.25, 0.3401], ["Ga", "8m", 0.0003, 0.9997, 0.0832], ["Ga", "8m", 0.0718, 0.9282, 0.5718]], "relaxed_in": "r²SCAN", "starting_structure": "a measured one from the Crystallography Open Database"}, "ground_state": {"method": "r²SCAN", "program": "dft", "energy_above_hull_meV_per_atom": 0, "magnetic_order": "antiferromagnetic"}, "notes_on_the_results": {"notes": ["The gradients are for atoms at rest. Vzz is the tensor's principal value of largest size, in 10²¹ V/m², and η its asymmetry. C_Q is the size of eQVzz/h, for ⁶⁹Ga, which has spin 3/2 and Q = +171 mb (Stone, IAEA, INDC(NDS)-0833, 2021). A site's number counts its element's sites in the structure's order. None is given as a value, since a gradient at Ga didn't settle.", "At Ga1, Vzz = −0.92 along c (towards a neighbouring Ga) and η = 0.04, so ⁶⁹Ga has C_Q = 3.80 MHz and its NQR line at 1.90 MHz. A coarser mesh of k-points changes it by 8%.", "The gradient at Ga2 didn't settle, since its Vzz of about +0.13 changes by 0.19 on a coarser mesh of k-points.", "At Ga3, Vzz = +8.26 at right angles to c and η = 0.04 to 0.07, so ⁶⁹Ga has C_Q = 34.1 MHz and its NQR line at 17.1 MHz.", "At Ga4, Vzz = −9.18 towards a neighbouring Ga and η = 0.61 to 0.64, so ⁶⁹Ga has C_Q = 38.0 MHz and its NQR line at 20.2 MHz.", "By Löwdin's projections, Ga1's p orbital along the axis of Vzz holds 0.77 electrons, and the two across it 0.75 each on average; Ga3's p orbital along the axis of Vzz holds 0.58 electrons, and the two across it 0.77 each on average; Ga4's p orbital along the axis of Vzz holds 0.76 electrons, and the two across it 0.57 each on average. These counts move charge from anions to cations, so they compare only between sites with like neighbours, and to about 0.03 electron. In our tests an imbalance of under 0.2 electron followed the gradient poorly.", "Vzz at other sites: Ce −1.69 (with η = 0.89, so of unsure sign), Ni −1.76. Vzz at Ce is unsure, since the f shell may be partly filled, and this calculation can't be relied on for which of its orbitals are filled.", "At another element's site that isn't called unsure, a coarser mesh of k-points may change the gradient by up to a quarter, or by 0.04 × 10²¹ V/m² where it is small.", "The remaining notes are on the crystal's structure and ground state.", "In its magnetic order, a distortion shifts atoms by up to 0.01 Å, which is averaged out in the structure that is given."]}, "run_times": {"this_property": ["r²SCAN single point with electric field gradients, with its SCF unconverged, 3 runs (60 atoms, spin-polarised): from 47 min (48 k-points) to 97 min (108 k-points) on 16 vCPUs (Intel Xeon), summing to 3.8 h.", "r²SCAN single point with electric field gradients, 2 runs (60 atoms, spin-polarised): 73 min (48 k-points) and 4.3 h (108 k-points) on 32 vCPUs (Intel Xeon).", "r²SCAN single point (60 atoms, 96 k-points, spin-polarised): 2.2 h on 16 vCPUs (Intel Xeon).", "Together these used 271 vCPU-hours."]}}